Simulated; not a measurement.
{"formula": "Y6SnGe2Te3", "space_group": "C2/m", "property": "optical response and colour of a metal", "method": {"name": "r²SCAN+rVV10", "program": "dft", "known_error": "In our tests on 21 metals, its reflectance near 633 nm missed the measured one by 4 percentage points in the median, but by 19 to 28 in copper, TiN and AuAl₂, and in an earlier test by 38 in VN."}, "notes": ["The spectrum is that of independent particles, without local fields or spin–orbit coupling. The free electrons' damping isn't calculated, but taken as 0.1 eV. The transitions between bands are smeared by 0.1 eV, and their lifetimes, which would smooth peaks and dips, are left out.", "A reflectance is a flat surface's at normal incidence, and the colour is that of its mirror reflection in daylight. They and ε are means over polarisations. The film is free-standing and has that mean ε, and the sunlight is AM1.5G. The sphere is far smaller than the wavelength, and a value for a range is a mean over photon energy.", "The lowest plasmon is taken as the first energy at which ε₁ rises through zero with an ε₂ under 2, or under 5 if that zero is sharp. The strongest peak of energy loss can lie far higher. Over 8 eV ε₁ often grazes zero, so the plasmon can be many eV wide, and another zero could have counted. Its energy hasn't been tested against measurement."], "structure": {"cell": {"a": 18.846, "b": 4.266, "c": 8.687, "beta": 104.04}, "sites": [["Y", "4i", 0.1656, 0, 0.1067], ["Y", "4i", 0.1744, 0, 0.5667], ["Y", "4i", 0.491, 0, 0.7522], ["Sn", "2a", 0, 0, 0], ["Ge", "4i", 0.3323, 0, 0.6642], ["Te", "2c", 0, 0, 0.5], ["Te", "4i", 0.3351, 0, 0.1673]], "relaxed_in": "r²SCAN+rVV10", "starting_structure": "a calculated one from the Alexandria database"}, "values": {"unscreened_plasma_energy_of_free_electrons_eV": 1.72, "least_unscreened_plasma_energy_over_polarisations_eV": 1.62, "polarisation_of_plasmon_and_onset": "in the direction in which the crystal conducts best", "lowest_plasmon_eV": 15.1, "interband_onset_eV": null, "reflectance_percent": {"450 nm": 34, "550 nm": 36, "633 nm": 38, "650 nm": 39}, "permittivity_at_633_nm": {"ε1": 5.9, "ε2": 11}, "interband_ε2": {"0.5 eV": 9.9, "0.75 eV": 11, "1 eV": 13, "1.25 eV": 14, "1.5 eV": 14, "2 eV": 11, "3 eV": 9.2, "5 eV": 9.7}, "colour_CIELAB": {"L*": 67, "a*": 1, "b*": 3, "C*": 3}, "sunlight_absorbed_by_an_opaque_piece_percent": 61, "daylight_through_a_10_nm_film_percent": 40, "width_of_hyperbolic_range_eV": 0.0, "absorption_of_a_small_sphere_in_water_um2_per_um3": {"400 to 700 nm": 14, "700 to 1350 nm": 5.6}, "mean_interband_ε2_from_800_to_2500_nm": 12}, "ground_state": {"method": "r²SCAN+rVV10", "program": "dft", "energy_above_hull_meV_per_atom": 12, "magnetic_order": "none"}, "notes_on_the_results": {"notes": ["The free electrons' plasma energy is 1.72 eV (1.9 at 32° from a, 1.6 along b and 1.6 at 18° from c). The plasmon is given for light polarised in the direction in which the crystal conducts best. That polarisation's ε₁ first rises through zero at 0.38 eV, but with an ε₂ of 12 that is too damped to count as a plasmon. The lowest zero that is sharp, or has little loss, is the plasmon at 15.10 eV.", "Up to 8 eV, the mean ε₂ of the transitions between bands has local peaks of 14 at 1.3 eV and 9.9 at 4.8 eV. For light polarised in the direction in which the crystal conducts best, the ε₂ of the transitions between bands is already over 1 at 0.3 eV, the lowest energy that is looked at, so no onset is given. A clear window, in which it stays under 1 just above the plasmon, is looked for only where the plasmon lies under 5 eV.", "The absorption of a small sphere of it in water has no strong, clear peak between 0.5 and 5 eV, but rises to 44 μm² per μm³ by 5 eV. The sphere's plasmon needs ε₁ near −3.5 and a small ε₂.", "From 5.53 eV to 6.41 eV, ε₁ is negative for one polarisation and positive for another, and that is the widest of several such stretches. But to count as hyperbolic it has to be larger in size than ε₂ in both, and no such range is 0.05 eV wide. Within that stretch it comes nearest at 6.20 eV, where ε is −1.4 + 7.2i at 47° from a and 0.70 + 7.0i at 33° from c."]}, "run_times": {"this_property": ["r²SCAN+rVV10 single point with independent-particle optics (12 atoms, 200 k-points, 100-point k-mesh for the optics, 202 bands, k·p interpolation between the k-points): 48 s on 16 vCPUs (AMD EPYC)."]}}